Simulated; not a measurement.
{"formula": "K2LaYTe4", "space_group": "P2/m", "property": "refractive index and optical absorption", "method": {"name": "r²SCAN with spin–orbit coupling, by independent particles, with the shift that would give HSE06's gap without the coupling, and without excitons, local fields or phonons", "program": "dft", "known_error": "In our tests it missed 15 measured gaps of compounds of Tl, Pb or Bi by 0.4 eV on average, mostly too low, and eight refractive indices were 4% too high."}, "notes": ["Each transition is smeared by 0.1 eV, which limits how well an onset is placed.", "r²SCAN misplaces the f levels of La, so the transitions from or to them are unreliable.", "The onsets share the error of HSE06's gap. In our tests on 150 semiconductors to which it gave 1 to 4 eV, HSE06 missed the measured gap by 0.3 eV on average, and was up to about 1 eV too narrow in ionic ones.", "The remaining notes are on the crystal's structure and ground state.", "The gap in r²SCAN+rVV10 is typically 20 to 30% too narrow, by our tests.", "With spin–orbit coupling a gap in r²SCAN+rVV10 is usually too narrow, so it needn't be nearer the real one than the gap without."], "caution": "Some of these results are doubtful; see the notes after them.", "structure": {"cell": {"a": 7.929, "b": 4.573, "c": 8.515, "beta": 108.04}, "sites": [["K", "1a", 0, 0, 0], ["K", "1e", 0.5, 0.5, 0], ["La", "1f", 0, 0.5, 0.5], ["Y", "1g", 0.5, 0, 0.5], ["Te", "2m", 0.2498, 0, 0.7185], ["Te", "2n", 0.2718, 0.5, 0.2864]], "relaxed_in": "r²SCAN+rVV10", "starting_structure": "a calculated one from the Alexandria database"}, "values": {"refractive_index_at_long_wavelengths": 2.47, "electronic_permittivity": 6.08, "refractive_index_at_589_nm": 2.8, "refractive_index_at_589_nm_by_polarisation": {"perpendicular to the ab plane": 2.58, "along b": 2.89, "along a": 2.9}, "birefringence_at_long_wavelengths": 0.169, "birefringence_at_589_nm": 0.32, "abbe_number": null, "onset_of_direct_absorption_at_1_per_μm_eV": 2.5, "onset_above_band_gap_eV": 0.71, "onset_of_direct_absorption_at_10_per_μm_eV": 2.7, "direct_absorption_at_589_nm_per_μm": 0.015, "efficiency_of_an_ideal_solar_cell_0.5_μm_thick_by_direct_absorption_percent": 9.1}, "ground_state": {"method": "r²SCAN+rVV10", "program": "dft", "energy_above_hull_meV_per_atom": 7, "magnetic_order": "none"}, "notes_on_the_results": {"notes": ["Every transition is moved up by 0.29 eV, which without the coupling would make the least direct gap 2.06 eV, as in HSE06. The coupling narrows r²SCAN's least direct gap by 0.26 eV, to 1.51 eV, which the shift makes 1.80 eV. It narrows r²SCAN's band gap by 0.26 eV, and the same change turns the 2.05 eV in HSE06 into 1.79 eV.", "Direct absorption that is under 1 per μm, but can still matter in a thick piece, begins at the least direct gap of 1.80 eV. The absorption at 589 nm is rough: near that height above the edge, a sum on this k-mesh without the coupling is up to 40% off the converged absorption. The absorption that is given below without the coupling is the converged one.", "The polarisations' onsets lie close together: their spread, from where one reaches 1 per μm to where all do, is 0.06 eV.", "Up to 9 eV, the mean ε₂, smoothed by 0.1 eV, has peaks of 7.0 at 3.1 eV and 7.9 at 5.5 eV.", "Light of 589 nm lies above the direct gap, so the index there is the real part of a complex one, which we haven't tested and which can change fast with the wavelength. The mean index rises by 0.5542 from 656 to 486 nm, for an Abbe number of 3.2, which doesn't count, since the crystal absorbs at or near those wavelengths.", "Sunlight (AM1.5G) offers 20.0 mA/cm² above the band gap of 1.79 eV, of which a film 500 nm thick on a mirror, with no reflection at its front, absorbs 6.8. With only the radiative loss of a perfect absorber with that gap, a film's efficiency would be 9.1%.", "Without the coupling, by the same functional and shift, absorption would reach 1 per μm at 2.66 eV, which is 0.61 eV above its band gap of 2.05 eV; the spread between polarisations would be 0.12 eV; at 589 nm the absorption would be under 0.01 per μm and the index 2.76; a film's efficiency would be 7.6%."]}, "run_times": {"this_property": ["r²SCAN single point, 2 runs (8 atoms): 6 s (32 k-points) and 23 s (140 k-points) on 4 vCPUs.", "r²SCAN single point with band energies (8 atoms, 32 k-points, bands at 96 k-points): 6 s on 16 vCPUs (AMD EPYC).", "r²SCAN single point with band energies (8 atoms, 32 k-points, bands at 21 k-points): 8 s on 4 vCPUs (Intel Xeon).", "HSE06 single point with band energies (8 atoms, 45 k-points, bands at 5 k-points): 18 s on 16 vCPUs (AMD EPYC).", "r²SCAN+SOC single point with band energies (8 atoms, 32 k-points, with a search for the band edges over many further k-points): 10 s on 16 vCPUs (AMD EPYC).", "r²SCAN+SOC single point with independent-particle optics (8 atoms, 48 k-points, 1,296-point k-mesh for the optics, 238 bands): 4.8 min on 16 vCPUs (AMD EPYC).", "r²SCAN single point with independent-particle optics (8 atoms, 48 k-points, 1,296-point k-mesh for the optics, 119 bands): 36 s on 16 vCPUs (AMD EPYC).", "r²SCAN single point with independent-particle optics (8 atoms, 54 k-points, 119 bands, k·p interpolation between the k-points): 63 s on 4 vCPUs (AMD EPYC).", "Together these used 1.7 vCPU-hours."]}}